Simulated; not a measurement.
{"formula": "KLiSeO3·2H2O", "space_group": "P1", "property": "effective masses", "method": {"name": "r²SCAN without spin–orbit coupling or phonons, as the bare bands' conductivity masses, averaged over each edge's carriers at 300 K", "program": "The DFT code and BoltzTraP2 26.3.1", "known_error": "We have no test on bands as narrow as its holes', whose masses depend strongly on the functional, and whose real carriers often hop as small polarons, while in our tests the electrons' masses of 12 semiconductors were 8% off HSE06's."}, "notes": ["A carrier's mass is the harmonic mean over directions.", "The distance to the next band is the least at one k-point, among the states within 0.1 eV of the edge.", "Values are capped at 50 mₑ. A heavier mass is only rough, and the interpolation's noise can make it far too light.", "Coordinates of k are in the reciprocal axes of the conventional cell.", "The remaining notes are on the crystal's structure and ground state.", "The gap in r²SCAN is typically 20 to 30% too narrow, by our tests."], "values": {"electron_mass_mₑ": 1.4, "electron_masses_by_direction_mₑ": {"at 18° from a": 0.86, "at 19° from [1−10]": 1.4, "at 6° from the normal to the ab plane": 4.0}, "electron_density_of_states_mass_mₑ": 2.1, "effective_density_of_conduction_states_at_300_K_per_cm3": 7.8e+19, "conduction_bottom_at": "zone-boundary point k = (0, 0.5, 0.5)", "distance_to_the_next_conduction_band_eV": 0.34, "hole_mass_mₑ": 5.0, "hole_masses_by_direction_mₑ": {"along a": 1.8, "at 10° from [01−1]": 27, "at 11° from [011]": "over 50"}, "hole_density_of_states_mass_mₑ": 11, "effective_density_of_valence_states_at_300_K_per_cm3": 9.5e+20, "valence_top_at": "zone-boundary point k = (0.5, 0, 0.5)", "distance_to_the_next_valence_band_eV": 0.55}, "structure": {"cell": {"a": 4.567, "b": 5.741, "c": 6.188, "alpha": 68.04, "beta": 75.42, "gamma": 87.83}, "sites": [["K", "1a", 0, 0, 0], ["Li", "1a", 0.3081, 0.2144, 0.4127], ["H", "1a", 0.3908, 0.4469, -0.001], ["H", "1a", 0.6971, 0.2565, 0.6146], ["H", "1a", 0.7358, 0.4513, 0.0047], ["H", "1a", 0.7281, 0.004, 0.5885], ["Se", "1a", 0.2302, 0.6504, 0.5754], ["O", "1a", 0.0413, 0.4329, 0.5294], ["O", "1a", 0.0635, 0.922, 0.454], ["O", "1a", 0.0977, 0.5788, 0.8779], ["O", "1a", 0.5399, 0.3514, 0.0843], ["O", "1a", 0.5701, 0.1072, 0.6443]], "relaxed_in": "r²SCAN", "starting_structure": "a calculated one from the Alexandria database"}, "ground_state": {"method": "r²SCAN", "program": "dft", "energy_above_hull_meV_per_atom": 7, "magnetic_order": "none"}, "notes_on_the_results": {"notes": ["Holes, whose edge lies at the zone-boundary point k = (0.5, 0, 0.5): 1.79 mₑ along a, 27.3 at 10° from [01−1] and 320 at 11° from [011], with a harmonic mean of 5.00. Their density-of-states mass, with all bands and valleys, is 11.2 mₑ. At the edge's own wavevector, the next band lies 0.65 eV lower. Among the states within 0.1 eV of the edge, that vertical distance falls to about 0.55 eV."]}, "run_times": {"this_property": ["r²SCAN single point with band energies, 5 runs (12 atoms, 80 k-points): from 6 s (bands at 190 k-points) to 18 s (bands at 320 k-points) on 16 vCPUs, summing to 49 s.", "BoltzTraP2, band interpolation and Boltzmann transport (12 atoms, 3 bands, 711 irreducible k-points): 12 s on 4 vCPUs (AMD EPYC).", "Together these used 14 vCPU-minutes."]}}